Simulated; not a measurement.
{"material": "amorphous Ta₅₁Ni₄₉", "nominal_atomic_percent": {"Ni": 49.0, "Ta": 51.0}, "how_its_cells_were_made": "The learned potential PET-MAD-S 1.6 cooled 6 melts of about 100 atoms (starting temperature 2100 to 2500 K) at 17 to 20 K/ps, with its pressure corrected to DFT's, to 45% of their starting temperature, and then to 300 K in a few ps. VASP, in r²SCAN at one k-point, without spin, then relaxed each glass's atoms and volume at 0 K. So fast a quench leaves more disorder than a real glass has, and the composition may really crystallise or unmix.", "cells": 6, "density": {"method": "The volume that VASP's r²SCAN gave after the learned potential's quench.", "known_error": "Against 31 measured amorphous metals it was 3% high on average, and its root-mean-square error in a change was 9%.", "g_per_cm3": 13.9}, "resistivity": {"method": "Calculated by the Kubo–Greenwood formula, in r²SCAN without spin, by our plane-wave PAW DFT code, at 500 eV on a shifted 3×3×3 mesh. The formula's delta function is broadened to a half-width of 0.1 eV at 1/e of its height. The cells' conductivities are averaged over the axes and then over the cells. The structure is VASP's relaxed one, with no thermal motion, so the temperature enters only by the Fermi function. Spin–orbit coupling, localisation beyond the cell, and a real sample's impurities, voids and surfaces are left out.", "known_error": "It narrowly missed our bar on 93 measured amorphous metals with under 40% of Mn, Fe and Co. It was about 10% low on average, and the root-mean-square error of the logarithm was 26% (32% among films), against 53% for one constant. By a split made afterwards, the 71 that are based on transition metals give 21% against 28%, with 83% of clearly different pairs in the right order, where our bar is 85%. All ten that measure over 300 µΩ cm came out at 0.4 to 0.7 of that. Only one of the 93 held nitrogen, and none was a boride or phosphide of an early transition metal.", "numerical_tests": "In tests on other cells, a 4×4×4 mesh moved seven resistivities by −2 to +7%. In PBEsol, 200 atoms moved three glasses' by about 1%, and raised a better conductor's by 19%. Our own sum on VASP's matrix elements agreed within 3% in three cells, in r²SCAN and PBEsol.", "at_300_k_microohm_cm": 154.0, "its_standard_error_over_the_cells": 3.0, "by_cell_microohm_cm": {"1": 165.0, "2": 152.0, "3": 156.0, "4": 154.0, "5": 149.0, "6": 147.0}, "at_other_broadenings_microohm_cm": {"0.05 eV": 155.0, "0.2 eV": 153.0, "0.4 eV": 148.0}, "notes_on_the_results": {"cautions": ["Among the checked alloys that were calculated at 100 to 200 µΩ cm, one constant did as well as this method (22%), so a small difference from another such alloy may not be real."]}}, "thermal_conductivity": {"method": "The electrons' part is from the same Kubo–Greenwood sums, in r²SCAN without spin, by our plane-wave PAW DFT code. The vibrations' part is by the harmonic theory of Allen and Feldman, in r²SCAN without spin, by our plane-wave PAW DFT code. That relaxed the atoms of cells 1 and 2 again, and found the force constants by perturbation theory, at 500 eV and Γ with the levels smeared by 0.2 eV. They were interpolated to 4×4×4 wavevectors, and the theory's delta function was given a standard deviation of 0.49 to 0.51 meV. The structure is frozen at every temperature. Anharmonicity and the long free paths of sound waves are left out.", "known_error": "It failed our check on 17 totals from laboratories, with a root-mean-square error of the logarithm of 44%, against 42% for a guess from one resistivity for all. Without one paper's three Fe–Sn films, whose values are indirect, those are 27 and 39%. By a split made afterwards, the seven non-magnetic ones, all bulk glasses of Zr or Pd, give 9 and 15%, but are too few to judge by. The electrons' part has the resistivity's error. In five non-magnetic glasses the vibrations' part was 0.4 to 0.8 of what the measured total leaves after the Wiedemann–Franz law. Only room temperature was compared.", "total_at_300_k_w_per_m_k": 5.24, "electrons_part_at_300_k_w_per_m_k": 4.72, "their_lorenz_number_v2_per_k2": 2.42e-08, "vibrations_part_at_300_k_w_per_m_k": 0.52, "total_by_temperature_w_per_m_k": {"100 K": 2.02, "150 K": 2.86, "200 K": 3.66, "250 K": 4.45, "300 K": 5.24, "400 K": 6.81, "500 K": 8.4, "600 K": 10.0}}, "thermopower": {"method": "The same Kubo–Greenwood sums, in r²SCAN without spin, by our plane-wave PAW DFT code.", "known_error": "It isn't converged in the mesh or the broadening, and halving or doubling that flipped its sign in about a third of 270 alloys. In three papers' nine glasses, eight of them based on Ca or Ga, its sign was right, and its root-mean-square error was 4 µV/K, against 6 for guessing zero. It didn't follow their changes with composition.", "at_300_k_microvolt_per_k": 0.6, "its_standard_error_over_the_cells": 2.0, "at_other_broadenings_microvolt_per_k": {"0.05 eV": -0.2, "0.2 eV": 0.6}}, "density_of_states": {"method": "Our sums over the same levels, in r²SCAN without spin, by our plane-wave PAW DFT code, each broadened by exp(−x²/s²) with s = 0.15 eV, and counting both spins.", "known_error": "It wasn't checked against measurements. A measured Sommerfeld coefficient is larger than the bare one, by the electrons' coupling to vibrations and spins.", "at_the_fermi_level_per_ev_and_atom": 0.83, "bare_sommerfeld_coefficient_mj_per_k2_and_mole_of_atoms": 2.0, "by_depth_below_the_fermi_level_per_ev_and_atom": {"0.5 eV": 0.96, "1 eV": 1.17, "1.5 eV": 1.56, "2 eV": 1.81, "2.5 eV": 1.91, "3 eV": 1.99, "3.5 eV": 1.51, "4 eV": 0.91, "4.5 eV": 0.96, "5 eV": 0.67, "5.5 eV": 0.32, "6 eV": 0.22, "6.5 eV": 0.11, "7 eV": 0.15, "7.5 eV": 0.07, "8 eV": 0.08}}, "thermodynamics": {"method": "Our harmonic sums over the modes of cells 1 and 2, in r²SCAN without spin, by our plane-wave PAW DFT code, at constant volume and with no part for electrons or spins.", "known_error": "They weren't checked against measurements. They leave out anharmonicity, expansion, the glass transition and the configurational entropy.", "heat_capacity_j_per_g_k": {"100 K": 0.136, "150 K": 0.168, "200 K": 0.183, "250 K": 0.191, "300 K": 0.195, "400 K": 0.2, "500 K": 0.202, "600 K": 0.203}, "vibrational_entropy_at_300_k_j_per_k_and_mole_of_atoms": 35.6, "zero_point_energy_mev_per_atom": 29.2}, "run_times": ["r²SCAN ground state and Kubo–Greenwood sums in our DFT code, 6 runs (98 to 102 atoms): 310 to 353 s each on 16 vCPUs (AMD EPYC).", "r²SCAN relaxation, perturbation theory and Allen–Feldman sums in our DFT code, 2 runs (98 to 102 atoms): 814 to 924 s each on 16 vCPUs (AMD EPYC)."]}